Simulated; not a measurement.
{"formula": "WMoSeS3", "space_group": "P3m1", "property": "effective masses", "method": {"name": "r²SCAN+rVV10 without spin–orbit coupling or phonons, as the bare bands' conductivity masses, averaged over each edge's carriers at 300 K", "program": "The DFT code and BoltzTraP2 26.3.1", "known_error": "In our tests against HSE06 with spin–orbit coupling, r²SCAN's mean masses were 8% off for the electrons of 12 semiconductors and 13% off for the holes of nine, which were mostly too light."}, "notes": ["A carrier's mass is the harmonic mean over directions.", "The distance to the next band is the least at one k-point, among the states within 0.1 eV of the edge.", "Spin–orbit coupling on its heavy atoms can change the masses markedly.", "Values are capped at 50 mₑ. A heavier mass is only rough, and the interpolation's noise can make it far too light.", "Coordinates of k are in the reciprocal axes of the conventional cell.", "The remaining notes are on the crystal's structure and ground state.", "With spin–orbit coupling a gap in r²SCAN+rVV10 is usually too narrow, so it needn't be nearer the real one than the gap without."], "caution": "Some of these results are doubtful; see the notes after them.", "values": {"electron_mass_mₑ": 0.67, "electron_masses_by_direction_mₑ": {"in the ab plane": 0.45, "along c": "over 50"}, "electron_density_of_states_mass_mₑ": 2.0, "effective_density_of_conduction_states_at_300_K_per_cm3": 7e+19, "conduction_bottom_at": "K", "distance_to_the_next_conduction_band_eV": 0.0, "hole_mass_mₑ": 0.89, "hole_masses_by_direction_mₑ": {"in the ab plane": 0.62, "along c": 6.6}, "hole_density_of_states_mass_mₑ": 1.3, "effective_density_of_valence_states_at_300_K_per_cm3": 3.9e+19, "valence_top_at": "Γ", "distance_to_the_next_valence_band_eV": 0.1}, "structure": {"cell": {"a": 3.203, "c": 25.254}, "sites": [["W", "1a", 0, 0, 0], ["W", "1b", "1/3", "2/3", 0.2549], ["Mo", "1a", 0, 0, 0.5091], ["Mo", "1b", "1/3", "2/3", 0.7543], ["Se", "1a", 0, 0, 0.1876], ["Se", "1a", 0, 0, 0.3223], ["S", "1a", 0, 0, 0.693], ["S", "1a", 0, 0, 0.8155], ["S", "1b", "1/3", "2/3", 0.0614], ["S", "1b", "1/3", "2/3", 0.4478], ["S", "1b", "1/3", "2/3", 0.5703], ["S", "1b", "1/3", "2/3", 0.9386]], "relaxed_in": "r²SCAN+rVV10", "starting_structure": "a calculated one from the Alexandria database"}, "ground_state": {"method": "r²SCAN+rVV10", "program": "dft", "energy_above_hull_meV_per_atom": 26, "magnetic_order": "none"}, "notes_on_the_results": {"notes": ["Electrons, whose edge lies at K: 0.45 mₑ in the ab plane and over 3800 along c, with a harmonic mean of 0.67. Their density-of-states mass, with all bands and valleys, is 1.97 mₑ. Two bands meet at the edge, to within 5 meV.", "HSE06 puts the valence top at K, so the holes' masses may differ from these.", "With spin–orbit coupling the valence top is at a point near k = (0.33, 0.33, 0.11), so the holes' masses may differ from these.", "The remaining notes are on the crystal's structure and ground state.", "The crystal's relaxation moved far from the starting structure.", "At its size, the gap in r²SCAN+rVV10 is typically 20 to 40% too narrow, by our tests, and can be under half the real one."]}, "run_times": {"this_property": ["r²SCAN+rVV10 single point with band energies, 5 runs (12 atoms, 144 k-points): from 8 s (bands at 42 k-points) to 34 s (bands at 320 k-points) on 16 vCPUs (AMD EPYC), summing to 97 s.", "r²SCAN+rVV10 single point with band energies, 2 runs (12 atoms, 144 k-points): 12 s (bands at 1 k-point) and 14 s (bands at 6 k-points) on 4 vCPUs (AMD EPYC).", "BoltzTraP2, band interpolation and Boltzmann transport (12 atoms, 6 bands, 246 irreducible k-points): 24 s on 4 vCPUs (AMD EPYC).", "Together these used 29 vCPU-minutes."]}}